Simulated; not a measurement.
{"formula": "CaHf(PO4)2", "space_group": "P-3m1", "property": "band gap", "method": {"name": "HSE06, without phonons or spin–orbit coupling, but for the values that name the coupling", "program": "dft", "known_error": "In our tests on crystals other than halides to which it gave 4 to 6 eV, HSE06 missed 14 measured band gaps by 0.4 eV on average, nearly always too narrow, and 28 edges of absorption by as much, either way."}, "notes": ["The change that spin–orbit coupling makes to the gap is from HSE06 made self-consistent with it."], "caution": "The crystal's structure or ground state is in some doubt; see the notes after the results.", "structure": {"cell": {"a": 5.203, "c": 6.696}, "sites": [["Ca", "1a", 0, 0, 0], ["Hf", "1b", 0, 0, 0.5], ["P", "2d", "1/3", "2/3", 0.2178], ["O", "2d", "1/3", "2/3", -0.0054], ["O", "6i", 0.1735, 0.8265, 0.3024]], "relaxed_in": "r²SCAN", "starting_structure": "a calculated one from the Alexandria database"}, "values": {"band_gap_eV": 5.77, "gap_type": "indirect", "valence_top_at": "K", "conduction_bottom_at": "Γ", "least_direct_gap_eV": 5.85, "least_direct_gap_at": "Γ", "band_gap_with_spin_orbit_eV": 5.76, "least_direct_gap_with_spin_orbit_eV": 5.82}, "ground_state": {"method": "r²SCAN", "program": "dft", "energy_above_hull_meV_per_atom": 76, "band_gap_eV": 4.62, "band_gap_with_spin_orbit_eV": 4.61, "magnetic_order": "none"}, "notes_on_the_results": {"notes": ["The remaining notes are on the crystal's structure and ground state.", "The crystal lies 76 meV per atom above another structure of this formula, one built by analogy with a form of CaZrP₂O₈, in space group Pnma."]}, "run_times": {"this_property": ["HSE06 single point with band energies (12 atoms, 36 k-points, bands at 4 k-points): 12 s on 16 vCPUs (AMD EPYC).", "HSE06 single point (12 atoms, 36 k-points): 8 s on 16 vCPUs (AMD EPYC).", "HSE06+SOC single point (12 atoms, 36 k-points): 37 s on 16 vCPUs (AMD EPYC).", "Together these used 15 vCPU-minutes."]}}